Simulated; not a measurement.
{"formula": "AuOCl", "space_group": "R-3", "property": "band gap under pressure", "method": {"name": "r²SCAN, from cells of slightly less and more volume with the shape and atoms relaxed, at 0 K", "program": "dft", "known_error": "In our tests of r²SCAN on nine mostly stiff crystals without moments, the gap's dE/d ln V was on average 1.0 eV from the measured one and its dE/dP 7 meV per GPa, though a soft crystal's error per GPa can be many times that."}, "notes": ["The slopes leave out spin–orbit coupling, which can change them.", "The remaining notes are on the crystal's structure and ground state.", "In our tests on compounds of Rh, Ir, Pd, Pt or Au with oxygen or a halogen, the gap in r²SCAN was typically 30 to 50% narrower than HSE06's, which may itself be too wide."], "values": {"gap_slope_with_pressure_meV_per_GPa": 45.9, "gap_slope_with_log_volume_eV": -2.47, "least_direct_gap_slope_with_log_volume_eV": -2.72, "hydrostatic_bulk_modulus_GPa": 53.8}, "structure": {"cell": {"a": 13.684, "c": 6.468}, "sites": [["Au", "18f", 0.0588, 0.4698, 0.1733], ["O", "18f", 0.0118, 0.5857, 0.1165], ["Cl", "18f", 0.0681, 0.1822, 0.8009]], "relaxed_in": "r²SCAN", "starting_structure": "a measured one from the Crystallography Open Database"}, "ground_state": {"method": "r²SCAN", "program": "dft", "energy_above_hull_meV_per_atom": 0, "band_gap_eV": 1.3, "band_gap_with_spin_orbit_eV": 1.31, "magnetic_order": "none"}, "notes_on_the_results": {"notes": ["With 2% less and more volume (steps of 0.02 in ln V), and the shape and atoms relaxed, the pressure changes by +1.14 and −1.01 GPa, which is a bulk modulus of 53.8 GPa. Each 1% of volume changes a by 0.28% and c by 0.45%.", "The r²SCAN gap changes by +51 meV when squeezed and by −48 meV when stretched, so dE/d ln V is −2.47 eV and dE/dP is 45.9 meV per GPa.", "The least direct gap changes by +55 meV when squeezed and by −54 meV when stretched, so its dE/d ln V is −2.72 eV and its dE/dP is 50.5 meV per GPa."]}, "run_times": {"this_property": ["r²SCAN relaxation in a fixed cell, 5 runs (18 atoms, 128 k-points): from 10 s (1 step) to 24 s (5 steps) on 16 vCPUs (AMD EPYC), summing to 84 s.", "r²SCAN single point with band energies, 3 runs (18 atoms): from 7 s (32 k-points, bands at 31 k-points) to 9 s (32 k-points, bands at 30 k-points) on 16 vCPUs (AMD EPYC), summing to 23 s.", "Together these used 29 vCPU-minutes."]}}